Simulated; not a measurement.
{"formula": "La8Co3Ir", "space_group": "Cm", "property": "orbital make-up of the electronic states", "method": {"name": "r²SCAN, with Löwdin's projections of the states", "program": "our DFT code", "known_error": "In our tests on 61 crystals, our DFT code and VASP agreed within 0.05 eV on a centre and 1 point on a share nine times in ten, but another choice of orbitals often changes a share by 10 to 60% of itself, and typically moves a centre by 0.1 eV, or by 0.3 for an early metal's d and 0.7 for a metal's p."}, "notes": ["Our DFT code projects the states on free atoms' orbitals, made orthogonal by Löwdin's method, and our own script averages over energy, so counts and shares are approximate.", "A shell's centre is the mean energy of the middle 80% of its filled states, over all its element's atoms, and its marks are the means around their 10% and 90% points. Its count includes its share of the bonds, so a formally empty shell has one too.", "Energies are from the Fermi level, and states are counted down to −12 eV, or −17 for La 5d. A shell may have gaps between its marks, so its centre is a mean and needn't be a level. Weight in a distant band can pull a mark far out, and the centre too.", "Densities of states are of both spins, and are converged to about 5%, except beside narrow peaks and in dips. Those at the Fermi level are averaged over about 0.1 eV, so beside a steep edge they take in its tail.", "The rest of the states lies in shells that aren't named, such as most elements' outer s, or in no orbital, as between the atoms. Most metals' empty p shells aren't projected on, so their neighbours' counts and shares take in part of that weight.", "The d shell of La is wide enough to take in part of the neighbours' states, so its weight in the filled states and at the Fermi level can be too high.", "The f shell of La is empty in the free atom, so its count is mixed in from other states, and its weight in the filled states and at the Fermi level depends much on the projection.", "These states are calculated without spin–orbit coupling, which would split Ir 5d.", "The remaining notes are on the crystal's structure and ground state.", "r²SCAN puts the magnetic metals Cr, Fe and Co too low in energy beside many of their compounds, so one that has been made can seem unstable, most of all where that element is among its competing phases."], "structure": {"cell": {"a": 16.863, "b": 5.615, "c": 8.975, "beta": 108.25}, "sites": [["La", "2a", 0, 0, 0], ["La", "2a", 0.1005, 0, 0.6708], ["La", "2a", 0.2051, 0, 0.3636], ["La", "2a", 0.306, 0, 0.0082], ["La", "2a", 0.4304, 0, 0.6865], ["La", "2a", 0.5381, 0, 0.318], ["La", "2a", 0.7766, 0, 0.7061], ["La", "2a", 0.8853, 0, 0.3492], ["Co", "2a", 0.056, 0, 0.3196], ["Co", "2a", 0.2605, 0, 0.7195], ["Co", "2a", 0.952, 0, 0.7209], ["Ir", "2a", 0.3676, 0, 0.3311]], "relaxed_in": "r²SCAN", "starting_structure": "a calculated one from the Alexandria database"}, "values": {"filled_shells": {"La 5d": {"electrons_per_atom": 2.1, "centre_eV": -1.73, "lower_mark_eV": -3.3, "upper_mark_eV": -0.3}, "La 4f": {"electrons_per_atom": 0.2, "centre_eV": -1.65, "lower_mark_eV": -2.8, "upper_mark_eV": -0.3}, "Co 3d": {"electrons_per_atom": 8.0, "centre_eV": -1.91, "lower_mark_eV": -2.4, "upper_mark_eV": -1.4}, "Ir 5d": {"electrons_per_atom": 7.9, "centre_eV": -3.03, "lower_mark_eV": -3.4, "upper_mark_eV": -2.0}}, "states_at_the_fermi_level_per_eV_per_atom": 0.71, "mean_states_per_eV_per_atom_in_ranges_from_the_fermi_level": {"−1.5 to 0 eV": 0.79, "−0.3 to 0 eV": 0.82, "0 to 0.3 eV": 0.78, "0 to 1.5 eV": 1.4}, "shares_at_the_fermi_level_percent": {"La 5d": 67, "Co 3d": 8, "La 4f": 6, "Ir 5d": 1, "the rest": 18}, "states_at_the_fermi_level_per_eV_per_atom_of_its_element": {"La 5d": 0.71, "La 4f": 0.067, "Co 3d": 0.23, "Ir 5d": 0.1}}, "ground_state": {"method": "r²SCAN", "program": "our DFT code", "energy_above_hull_meV_per_atom": 146, "magnetic_order": "none"}, "notes_on_the_results": {"notes": ["Within 1.5 eV of the Fermi level the density of states, per eV and atom and averaged over about 0.1 eV, is highest (1.83) at +1.15 eV. Within 1.5 eV of the Fermi level it is lowest (0.61) at −0.60 eV."]}, "run_times": {"this_property": ["Our DFT code, r²SCAN single point with density of states (12 atoms, 196 k-points, 1,352-point k-mesh for the density of states): 9.3 min on 16 vCPUs (Intel Xeon)."]}}